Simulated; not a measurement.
{"formula": "La2HfFe9", "space_group": "R-3m", "property": "relaxed structure and formation energy", "method": {"name": "r²SCAN", "program": "dft", "known_error": "On magnetic metals in our tests, it missed measured formation enthalpies by 0.08 eV per atom and volumes by 2% on average. Its competing phases and elements may have used any of our builds. Put on one zero, their energies agreed within 0.13 meV per atom in nine of ten, but about one magnetic run in fifty ended in another state."}, "notes": ["A learned potential took the relaxation's first steps, and DFT finished it. No distortion of lower symmetry was looked for, except any that an order of spins or orbitals brings, so the crystal may be unstable against one.", "The values with spin–orbit coupling rest on a further run, with no atom moved and the spins started along c. All the others leave it out.", "The hull is built from a list of measured and predicted phases of these elements, in the same method. Most of those were relaxed by a learned potential and then loosely by DFT, which in a few left the potential's cell as it was.", "In our tests the cohesive energies of 22 transition metals missed by 0.4 eV per atom on average, and a compound carries its elements' errors in proportion.", "The states at the Fermi level are averaged over about 0.1 eV.", "A label such as Fe1 counts that element's sites, in the structure's order.", "Our list of phases has no other structure of this formula, so none was compared.", "r²SCAN puts the magnetic metals Cr, Fe and Co too low in energy beside many of their compounds, so one that has been made can seem unstable, most of all where that element is among its competing phases. In our tests, the formation energies of CoSb, Co₂P, Zr₂Co, HfCo₂, FeGe, FeSi and Cr₃Si lay about 0.1 to 0.2 eV per atom above measured ones, but those of Pt's alloys with Cr or Fe (CrPt₃, FePt, FePt₃ and Fe₃Pt) lay about as far below.", "r²SCAN can give a metal moments that are too large, or that the real one lacks, and can choose the wrong order."], "values": {"formation_energy_eV_per_atom": 0.129, "energy_above_hull_meV_per_atom": 195, "cohesive_energy_eV_per_atom": 4.56, "band_gap_eV": 0.0, "states_at_fermi_level_per_eV_per_atom": 0.77, "unenhanced_sommerfeld_coefficient_mJ_per_K2_per_mol_of_atoms": 1.81, "density_g_per_cm3": 8.43, "volume_Å3_per_atom": 15.74, "magnetic_order": "ferrimagnetic", "kind_of_order_is_decided_in_this_method": true, "net_moment_μB_per_formula_unit": 20.19, "formation_energy_with_spin_orbit_eV_per_atom": 0.128, "band_gap_with_spin_orbit_eV": 0.0, "states_at_fermi_level_with_spin_orbit_per_eV_per_atom": 0.76, "dimensions_of_bonding": 3, "is_polar": false, "nearest_neighbours_Å": {"Fe–Fe": 2.45, "Hf–Fe": 2.92, "La–Fe": 2.99}, "neighbours": {"La": "12 Fe (6 at 2.99, 3 at 3.00 and 3 at 3.32 Å), 3 La at 3.23 Å and 1 Hf at 3.57 Å", "Hf": "18 Fe (6 at 2.92 and 12 at 3.21 Å) and 2 La at 3.57 Å", "Fe1": "6 Fe at 2.71 Å and 6 La at 3.00 Å [icosahedron]", "Fe2": "9 Fe (6 at 2.45 and 3 at 2.92 Å) and 3 Hf at 2.92 Å", "Fe3": "7 Fe at 2.45 to 2.71 Å, 3 La (2 at 2.99 and 1 at 3.32 Å) and 2 Hf at 3.21 Å [icosahedron]"}, "lowest_mixture_of_other_formulas": [{"formula": "HfFe5", "space_group": "F-43m", "share_of_atoms": 0.5, "formation_energy_eV_per_atom": -0.133, "structure_is_by_analogy": true}, {"formula": "Fe", "share_of_atoms": 0.333}, {"formula": "La", "share_of_atoms": 0.167}], "energy_above_that_mixture_meV_per_atom": 195}, "structure": {"cell": {"a": 5.062, "c": 25.539}, "sites": [["La", "6c", 0, 0, 0.1397], ["Hf", "3a", 0, 0, 0], ["Fe", "3b", 0, 0, 0.5], ["Fe", "6c", 0, 0, 0.3328], ["Fe", "18h", 0.1648, 0.8352, 0.4104]], "relaxed_in": "r²SCAN", "before_relaxation": {"source": "a guess, made by putting other elements into a known structure and scaling its cell", "space_group": "R-3m", "cell": {"a": 5.078, "c": 24.517}, "sites": [["La", "6c", 0, 0, 0.1423], ["Hf", "3a", 0, 0, 0], ["Fe", "3b", 0, 0, 0.5], ["Fe", "6c", 0, 0, 0.3324], ["Fe", "18h", 0.1658, 0.8342, 0.4158]]}}, "notes_on_the_results": {"notes": ["The formation energy is relative to double hcp La, hcp Hf and ferromagnetic bcc Fe."]}, "run_times": {"relaxation_and_ground_state": ["The learned potential PET-OMat, first guess at the structure, which DFT may not use (12 atoms): 14 s on 4 vCPUs (AMD EPYC).", "r²SCAN single point, 2 runs (12 atoms, spin-polarised): 37 s (50 k-points) and 76 s (256 k-points, light settings) on 4 vCPUs (Intel Xeon).", "r²SCAN relaxation, 4 runs (spin-polarised): from 11 s (12 atoms, 256 k-points, 5 steps) to 10 min (24 atoms, 120 k-points, 11 steps) on 16 vCPUs, summing to 11 min.", "r²SCAN single point, 8 runs (12 atoms, 256 k-points, light settings): from 17 s to 75 s (spin-polarised) on 4 vCPUs (Intel Xeon), summing to 7.0 min.", "r²SCAN single point, 10 runs (spin-polarised): from 10 s (12 atoms, 256 k-points, light settings) to 55 s (24 atoms, 240 k-points) on 16 vCPUs, summing to 4.8 min.", "r²SCAN single point with band energies (12 atoms, 500 k-points, bands at 150 k-points, spin-polarised): 42 s on 16 vCPUs (Intel Xeon).", "r²SCAN single point with density of states (12 atoms, 108 k-points, 864-point k-mesh for the density of states, spin-polarised): 24 s on 16 vCPUs (Intel Xeon).", "r²SCAN+SOC single point with density of states (12 atoms, 108 k-points, 864-point k-mesh for the density of states): 64 s on 16 vCPUs (Intel Xeon).", "Together these used 5.4 vCPU-hours."]}}